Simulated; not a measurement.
{"formula": "Cu2S", "space_group": "P2_1", "property": "plasma frequency and Fermi velocity", "method": {"name": "r²SCAN", "program": "The DFT code and BoltzTraP2 26.3.1", "known_error": "In our tests on 28 metals, its plasma frequencies missed the measured ones by 13% in the median and were mostly too high, most of all in the magnets Fe and FeSn, at 1.7 and 2.6 times the measured."}, "notes": ["The remaining notes are on the crystal's structure and ground state.", "r²SCAN puts Cu's and Ag's filled d levels too high, so such a compound's gap is typically 0.6 to 1.1 eV too narrow, and can close."], "caution": "Some of these results are doubtful; see the notes after them.", "structure": {"cell": {"a": 3.968, "b": 5.069, "c": 4.957, "beta": 100.2}, "sites": [["Cu", "2a", 0.0132, 0, 0.4613], ["Cu", "2a", 0.1097, 0.8574, 0.9832], ["S", "2a", 0.3111, 0.2188, 0.7975]], "relaxed_in": "r²SCAN", "starting_structure": "a calculated one from the Alexandria database"}, "values": {"plasma_frequency_eV": null, "rms_fermi_velocity_1e5_m_per_s": null, "resistivity_times_mean_free_path_1e-16_ohm_m2": null}, "ground_state": {"method": "r²SCAN", "program": "dft", "energy_above_hull_meV_per_atom": 34, "magnetic_order": "none"}, "notes_on_the_results": {"notes": ["BoltzTraP2 interpolated the bands from 11388 irreducible k-points. The sums over the Fermi surface are at 300 K, without spin–orbit coupling. The plasma frequency is Drude's, unscreened. All electrons are taken to have one mean free path λ, which isn't calculated. Correlations that make electrons heavier are left out. The figures below failed a check, so they are only a guide, and aren't given as values.", "The plasma frequency is 0.50 eV at 6° from the normal to the ab plane, 0.34 along b and 0.13 at 6° from a, with a root mean square of 0.36. The root-mean-square velocity is 2.80 × 10⁵ m/s. On their own k-mesh, these sums have 0.010 states per eV and atom at the Fermi level.", "The resistivity times λ is 958 × 10⁻¹⁶ Ω m² at 6° from the normal to the ab plane, 1300 along b and 4100 at 6° from a, with a harmonic mean of 1500. A product of over 999 isn't given as a value, since it is only rough, and the k-mesh's noise can make it far too low.", "With under 0.02 states per eV and atom at the Fermi level the sums are unsure, since the k-meshes may miss or misjudge such small pockets of carriers. The valence and conduction bands overlap by next to nothing, if at all, so the number of carriers depends strongly on the temperature.", "These figures aren't quite converged: between the two densest k-meshes that were used, the lowest, the middle and the highest plasma frequency differ by 0.00, 0.01 and 0.02 eV, and their root mean square by 3%.", "A plasma frequency under 0.2 eV may be mostly the k-mesh's noise.", "The remaining notes are on the crystal's structure and ground state.", "Another structure of this formula, one from the Materials Project in space group P2_1/c, lies 15 meV per atom below the crystal.", "Another structure of this formula, one from the Materials Project in space group P4_32_12, lies 9 meV per atom below the crystal."]}, "run_times": {"this_property": ["r²SCAN single point with band energies (6 atoms, 450 k-points, bands at 217 k-points): 33 s on 4 vCPUs (Intel Xeon).", "r²SCAN single point with band energies, 17 runs (6 atoms, 450 k-points): from 11 s (bands at 320 k-points) to 42 s (bands at 1,424 k-points) on 16 vCPUs, summing to 6.7 min.", "BoltzTraP2, band interpolation and Boltzmann transport, 3 runs (6 atoms, 3 bands): from 4 s (217 irreducible k-points) to 11 s (1,525 irreducible k-points) on 4 vCPUs (AMD EPYC), summing to 19 s.", "BoltzTraP2, band interpolation and Boltzmann transport, 2 runs (6 atoms, 3 bands): 46 s (4,122 irreducible k-points) and 5.7 min (11,388 irreducible k-points) on 32 vCPUs.", "Together these used 5.3 vCPU-hours."]}}